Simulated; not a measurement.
{"formula": "NdCuW2O8", "space_group": "P-1", "property": "Bader charges", "method": {"name": "r²SCAN, with Bader's analysis of the density", "program": "our DFT code", "known_error": "In our tests on ten compounds of lanthanides with 4f in the core, our DFT code's charge on the lanthanide was 0.03 to 0.08 e higher than VASP's, and no other element's differed by more."}, "notes": ["Sites are numbered by element in the order of the structure's list, and are given only where an element's atoms differ by 0.05 e or more.", "A Bader charge is not an oxidation state: in a salt it's usually smaller, and in an alloy it also counts how the atoms share the space.", "Our own script averages the atoms' charges, and gives any maximum of the density on a bond between two like atoms of a non-metal or metalloid to those atoms.", "The values leave out spin–orbit coupling.", "The remaining notes are on the crystal's structure and ground state.", "Nd is calculated as trivalent, with its 4f electrons held in the core, so their moment and levels are left out. Its PAW file is pslibrary's, regenerated with an added f projector that was set by agreement with VASP.", "r²SCAN binds monovalent Cu in oxides too weakly against divalent Cu and the metal, by about 0.1 eV for each Cu atom in our test against measurement. So it makes Cu₂O unstable against CuO and Cu, though the real one is stable.", "r²SCAN puts Cu's and Ag's filled d levels too high, so such a compound's gap is typically 0.8 to 1.5 eV too narrow, and can close.", "The ground state's values with spin–orbit coupling are our DFT code's without it, plus the changes that VASP finds in r²SCAN, since our DFT code can't add it with our PAW files that hold 4f electrons in the core."], "structure": {"cell": {"a": 4.984, "b": 6.048, "c": 6.256, "alpha": 109.22, "beta": 92.51, "gamma": 111.18}, "sites": [["Nd", "1a", 0, 0, 0], ["Cu", "1f", 0.5, 0, 0.5], ["W", "2i", 0.2435, 0.4772, 0.6652], ["O", "2i", 0.0266, 0.6879, 0.66], ["O", "2i", 0.0126, 0.2579, 0.7756], ["O", "2i", 0.4641, 0.2976, 0.5224], ["O", "2i", 0.5068, 0.2759, 0.0836]], "relaxed_in": "r²SCAN", "starting_structure": "a calculated one from the Materials Project"}, "values": {"mean_charges_e": {"Nd": 2.36, "Cu": 0.8, "W": 3.08, "O": -1.16}, "charges_of_unlike_sites_e": {"O1": -1.25, "O2": -1.1, "O3": -1.19, "O4": -1.12}, "mean_basin_volumes_Å3": {"Nd": 17.1, "Cu": 14.8, "W": 9.2, "O": 14.1}}, "ground_state": {"method": "r²SCAN", "program": "our DFT code", "energy_above_hull_meV_per_atom": 35, "magnetic_order_without_4f_moments": "none"}, "run_times": {"this_property": ["Our DFT code, r²SCAN single point with Bader charges (12 atoms, 240 k-points): 14 s on 16 vCPUs (AMD EPYC)."]}}